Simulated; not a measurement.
{"formula": "TaN", "space_group": "P-6m2", "property": "relaxed structure and formation energy", "method": {"name": "r²SCAN", "program": "dft", "known_error": "On compounds other than oxides and halides in our tests, it missed measured formation enthalpies by 0.06 eV per atom and volumes by 1.6% on average."}, "notes": ["A learned potential took the relaxation's first steps, and DFT finished it. No distortion of lower symmetry was looked for, except any that an order of spins or orbitals brings, so the crystal may be unstable against one.", "The hull is built from a list of measured and predicted phases of these elements, in the same method. Most of those were relaxed by a learned potential and then loosely by DFT, which in a few left the potential's cell as it was.", "In our tests the cohesive energies of 22 transition metals missed by 0.4 eV per atom on average, and a compound carries its elements' errors in proportion.", "The states at the Fermi level are averaged over about 0.1 eV.", "The formation energy is relative to bcc Ta and N₂ molecules.", "A real form can lie above another if it is made at high pressure or temperature. DFT can also misrank two forms, as r²SCAN puts rutile above anatase, and hcp Co above bcc."], "values": {"formation_energy_eV_per_atom": -1.337, "energy_above_hull_meV_per_atom": 22, "cohesive_energy_eV_per_atom": 7.71, "band_gap_eV": 0.0, "states_at_fermi_level_per_eV_per_atom": 0.03, "unenhanced_sommerfeld_coefficient_mJ_per_K2_per_mol_of_atoms": 0.06, "density_g_per_cm3": 15.03, "volume_Å3_per_atom": 10.77, "magnetic_order": "none", "formation_energy_with_spin_orbit_eV_per_atom": -1.332, "band_gap_with_spin_orbit_eV": 0.0, "states_at_fermi_level_with_spin_orbit_per_eV_per_atom": null, "dimensions_of_bonding": 3, "is_polar": false, "nearest_neighbours_Å": {"Ta–N": 2.23}, "neighbours": {"Ta": "6 N at 2.23 Å and 8 Ta (2 at 2.88 and 6 at 2.94 Å) [TaN₆ trigonal prism]", "N": "6 Ta at 2.23 Å"}, "lowest_mixture_of_other_formulas": [{"formula": "Ta5N6", "space_group": "P6_3/mcm", "share_of_atoms": 0.786, "formation_energy_eV_per_atom": -1.309, "structure_is_from": "the Materials Project"}, {"formula": "Ta2N", "space_group": "P-31m", "share_of_atoms": 0.214, "formation_energy_eV_per_atom": -1.035, "structure_is_from": "the Materials Project"}], "energy_above_that_mixture_meV_per_atom": -86}, "measured": ["Measured at an unlisted temperature: a = 2.938 Å and c = 2.883 Å (Revue Internationale des Hautes Temperatures et des Refractaires 6, 181, 1969; COD 1538016). The relaxed volume is 0.1% smaller.", "The measured thermal conductivity of the lattice is 1105 W/(m K), along a, the total, of which electrons carry little, at room temperature, by time-domain thermoreflectance, on a single crystal (Li et al., Science, 2026).", "The measured thermal conductivity of the lattice is 928 W/(m K), along c, the total, of which electrons carry little, at room temperature, by time-domain thermoreflectance, on a single crystal (Li et al., Science, 2026).", "Measured on TaN (ε, hexagonal, P-62m): band gap 0 eV (a metal, no gap).", "Measured on TaN (ε, hexagonal B35): band gap 0 eV (a metal, no gap).", "Measured on TaN (hexagonal, P-62m): cohesive energy 7.8 eV per atom (atomization enthalpy at 298 K, thermochemical cycle).", "Measured on TaN (phase not stated): density 13800 kg/m³.", "Measured on TaN (hexagonal): density 14.34 g/cm³ (X-ray).", "Measured on TaN (hexagonal): density 13.7 g/cm³ (298 K).", "Measured on TaN (phase not stated): formation enthalpy -1.26 eV/atom (298 K).", "Measured on TaN (phase not stated): formation enthalpy -58.2 kcal/mol (298 K).", "Measured on TaN (phase not stated): formation enthalpy -58.2 kcal/mol, or -1.26 eV/atom (298 K).", "Measured: volume 10.78 Å³/atom (diffraction)."], "structure": {"cell": {"a": 2.936, "c": 2.885}, "sites": [["Ta", "1a", 0, 0, 0], ["N", "1d", "1/3", "2/3", 0.5]], "relaxed_in": "r²SCAN", "before_relaxation": {"source": "a measured one from the Crystallography Open Database", "space_group": "P-6m2", "cell": {"a": 2.938, "c": 2.883}, "sites": [["Ta", "1a", 0, 0, 0], ["N", "1d", "1/3", "2/3", 0.5]]}}, "notes_on_the_results": {"notes": ["The values with spin–orbit coupling rest on a further run, with no atom moved. All the others leave it out. The states vary steeply with energy near the Fermi level, so their average can be far from the density at that level itself.", "The crystal lies 22 meV per atom above another structure of this formula, a measured one (COD 2106407) in space group P-62m. That structure has a formation energy of −1.359 eV per atom and 11.4 Å³ per atom, and is listed with 6 atoms in its primitive cell. On its own mesh of k-points, that structure's gap is zero in r²SCAN.", "The relaxed crystal is itself among the listed phases, one from the Materials Project, and the Materials Project or the COD lists a sample in its space group.", "No lower state came from starting with parallel spins.", "It has no gap, as the valence and conduction bands overlap, by at least 0.53 eV.", "With spin–orbit coupling it has no gap, as the valence and conduction bands overlap by at least 0.18 eV. Without it there is none, as they overlap by at least 0.53 eV. The two overlaps come from different k-points, so a change in them needn't all be the coupling's."]}, "run_times": {"relaxation_and_ground_state": ["r²SCAN single point, 4 runs (2 atoms): from 4 s (2,940 k-points, light settings) to 12 s (2,940 k-points, spin-polarised, light settings) on 4 vCPUs (AMD EPYC), summing to 26 s.", "r²SCAN relaxation, 2 runs (2 atoms): 17 s (17×17×17 k-mesh, 5 steps) and 21 s (23×23×23 k-mesh, 4 steps) on 4 vCPUs (AMD EPYC).", "r²SCAN single point with band energies, 4 runs (2 atoms, 2,366 k-points): from 2 s (bands at 20 k-points) to 11 s (bands at 2,185 k-points) on 4 vCPUs (AMD EPYC), summing to 20 s.", "r²SCAN single point with density of states (2 atoms, 20×20×20 k-mesh): 6 s on 4 vCPUs (AMD EPYC).", "r²SCAN+SOC single point with density of states (2 atoms, 20×20×20 k-mesh): 11 s on 16 vCPUs (Intel Xeon).", "r²SCAN+SOC single point with band energies (2 atoms, 20×20×20 k-mesh, bands at 10 k-points): 17 s on 4 vCPUs (AMD EPYC).", "Together these used 10 vCPU-minutes."]}}